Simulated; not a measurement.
{"formula": "TlPd3O4", "space_group": "Fm-3m", "property": "Seebeck coefficient against doping and temperature", "of": {"carriers": "holes"}, "method": {"name": "Boltzmann equation at a constant relaxation time, on HSE06's bands with spin–orbit coupling, as our own script fitted them to its levels and r²SCAN's", "program": "The DFT code and BoltzTraP2 26.3.1", "known_error": "In our only tests with gaps over 1 eV in r²SCAN, on three oxides and TiCoSb, whose gaps reach 2.2 eV, it fell short of all 14 measured coefficients, typically by a third."}, "notes": ["BoltzTraP2 interpolated the bands from 32 k-points that symmetry leaves distinct, and misses further points near the edges by about 2 meV.", "Each mass is that of one parabolic band with as many holes and the same conductivity or Seebeck coefficient.", "While one sign of carrier conducts, the coefficient depends on how the relaxation time changes with energy, and not on its length. The second set of values has scattering in proportion to the density of states, which in doped crystals missed measurements by more, nearly always falling short, and sometimes had the wrong sign.", "The highest power factor is sought among the dopings of 10¹⁷ to 10²¹ per cm³ that give the coefficient the carriers' own sign, and leave the Fermi level within 0.5 eV of the gap.", "Doping only moves the Fermi level in the static crystal's bands, which is crude at 10²¹ per cm³. Phonon drag and polarons are left out, and whether the crystal can be so doped or so heated isn't calculated.", "The remaining notes are on the crystal's structure and ground state.", "In our tests on compounds of Rh, Ir, Pd, Pt or Au with oxygen or a halogen, the gap in r²SCAN was typically 30 to 50% narrower than HSE06's, which may itself be too wide.", "With spin–orbit coupling a gap in r²SCAN is usually too narrow, so it needn't be nearer the real one than the gap without."], "structure": {"cell": {"a": 9.621}, "sites": [["Tl", "4a", 0, 0, 0], ["Tl", "4b", 0.5, 0.5, 0.5], ["Pd", "24d", 0, 0.25, 0.25], ["O", "32f", 0.1418, 0.1418, 0.1418]], "relaxed_in": "r²SCAN", "starting_structure": "a calculated one from the Materials Project"}, "values": {"net_doping_per_cm3": [1e+18, 1e+19, 1e+20, 1e+21], "seebeck_coefficient_microvolt_per_K": {"300 K": [608, 410, 220, 79], "600 K": [706, 508, 312, 136], "900 K": [761, 563, 366, 177]}, "seebeck_coefficient_with_scattering_by_density_of_states_microvolt_per_K": {"300 K": [542, 345, 162, 32], "600 K": [638, 440, 246, 74], "900 K": [696, 498, 301, 114]}, "conductivity_over_relaxation_time_1e18_per_ohm_m_s": {"300 K": [0.018, 0.18, 1.7, 13], "600 K": [0.014, 0.14, 1.3, 11], "900 K": [0.01, 0.1, 0.99, 8.5]}, "fermi_level_below_the_valence_band_top_eV": {"300 K": [-0.12, -0.06, 0.01, 0.12], "600 K": [-0.3, -0.18, -0.06, 0.09], "900 K": [-0.52, -0.34, -0.16, 0.04]}, "conductivity_mass_in_electron_masses": {"300 K": [1.6, 1.6, 1.7, 2.1], "600 K": [2.0, 2.0, 2.1, 2.5], "900 K": [2.8, 2.8, 2.8, 3.3]}, "seebeck_mass_in_electron_masses": {"300 K": [2.4, 2.4, 2.5, 2.7], "600 K": [2.6, 2.6, 2.6, 2.7], "900 K": [2.6, 2.6, 2.6, 2.6]}, "highest_power_factor_over_relaxation_time_1e10_W_per_m_K2_s": {"300 K": 9.6, "600 K": 21, "900 K": 27}, "doping_at_that_power_factor_per_cm3": {"300 K": 3e+20, "600 K": 7e+20, "900 K": 1e+21}, "seebeck_coefficient_at_that_power_factor_microvolt_per_K": {"300 K": 148, "600 K": 162, "900 K": 180}, "gap_of_these_bands_eV": 1.96}, "ground_state": {"method": "r²SCAN", "program": "dft", "energy_above_hull_meV_per_atom": 0, "magnetic_order": "none"}, "notes_on_the_results": {"notes": ["The bands are r²SCAN's, corrected by a fit to HSE06's own levels at 33 k-points. Near the edges the fit misses a point that is left out of it by about 7 meV, on average.", "The bands have a gap of 1.96 eV, against a gap of 1.20 eV in r²SCAN with spin–orbit coupling.", "Within 0.3 eV of their top, the valence bands have maxima at Γ (one valley, shared by 2 bands)."]}, "run_times": {"this_property": ["r²SCAN+SOC single point with band energies, 2 runs (16 atoms, 4×4×4 k-mesh): 12 s (bands at 16 k-points) and 25 s (bands at 38 k-points) on 16 vCPUs (AMD EPYC).", "r²SCAN+SOC single point with band energies, 2 runs (16 atoms, 4×4×4 k-mesh): 12 s (bands at 2 k-points) and 20 s (bands at 3 k-points) on 4 vCPUs (AMD EPYC).", "Gaussian-process model of a hybrid's correction to the bands, 4 runs: 1 to 2 s each on 4 vCPUs (AMD EPYC), summing to 5 s.", "HSE06+SOC single point with band energies, 4 runs (16 atoms, 16 k-points, light settings): from 48 s (bands at 2 k-points) to 69 s (bands at 10 k-points) on 16 vCPUs (AMD EPYC), summing to 4.1 min.", "BoltzTraP2, band interpolation and Boltzmann transport (16 atoms, 16 bands, 32 irreducible k-points): 9 s on 4 vCPUs (AMD EPYC).", "BoltzTraP2, band interpolation and search for valleys (16 atoms, 16 bands, 32 irreducible k-points): 3 s on 4 vCPUs (AMD EPYC).", "Together these used 79 vCPU-minutes."]}}